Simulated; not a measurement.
{"property": "adsorption energy", "adsorbate": "benzotriazole", "adsorbate_name": "benzotriazole", "adsorbate_formula": "C6H5N3", "surface": "bare C54-TiSi₂(001)", "series": ["Adsorption of aromatic rings on bare C54-TiSi₂(001), changing the ring", "Adsorption of benzotriazole on bare silicides and aluminides, changing the compound"], "definition": "The energy of the slab with one adsorbate, less those of the relaxed clean slab and the free adsorbate, so that a negative one means binding. It has no zero-point, thermal or spin–orbit term.", "method": "Plane-wave PAW DFT, with a dipole correction and Gaussian smearing of 0.2 eV, extrapolated to none. r²SCAN+rVV10 relaxed the slabs at a cutoff of 570 eV with a shifted 2×2 mesh, and their energies are single points with a Γ-centred 3×3 mesh. rev-vdW-DF2, vdW-DF2 and optB88-vdW each relaxed the lowest structure and its references again, with no search of its own (so a looser form may be lower in it) and with the slab scaled to its own lattice, at 510 eV (570 for vdW-DF2 and optB88-vdW). The free adsorbate is in a box, at Γ with 0.01 eV of smearing, relaxed from a conformer that the learned potential OrbMol chose. The DFT code's cutoffs are the middle of a smooth edge, and its single points have its search for lower electronic states. The slab's runs have no spin.", "slab": "The slab was cut from the bulk crystal, with 4 atomic layers. The lowest 2 are held at the bulk's places. Its cell has 32 Ti and 64 Si, and one adsorbate on one side, which is 0.64 per nm².", "search": "The learned potential PET-MAD with D3 and another learned potential proposed poses from 240 starts and 64 further moves. DFT took a few steps in 10 trials, and went on to relax 3. The search was for the whole molecule, and didn't look for its reactions, whose products may lie much lower. Starts were put in contact, so a barrier may lie between the gas and a structure here.", "known_errors": "This sort of face wasn't checked against measurements. On others r²SCAN+rVV10 mostly bound small adsorbates too strongly, with mean errors of 23% for atoms, radicals and CO on bare metals, 31% for other molecules there and 41% on bare conducting compounds. Against the RPA on its own structures, on Cu, Ru, Mo and TiN, r²SCAN+rVV10 bound molecules more strongly by 0.42 eV on average (44%, in 38 cases), and atoms and radicals by 0.45 eV (12%, in 17). rev-vdW-DF2 did so by 21% and 13%. In 70 random cases, two searches that were at least as thorough as this one differed by over 0.05 eV in five (by up to 1.2 eV, or about 50%), and in a sixth only one of them found a minimum with the molecule whole. So a lower structure is missed in a few per cent or more. In 25 cases, 1.3 to 2 times the area moved the energy by 0.02 eV on average (1%), and 0.19 at most. On ten metallic faces two more held layers moved CO's and O's energies by 0.06 eV on average (2%), and by 0.13 at most.", "notes": ["This four-layer slab takes a slight (2×1) distortion, which is calculated and not a measured one.", "The energies here count from a higher, metastable form."], "adsorption_energy_eV": {"r²SCAN+rVV10": -2.34, "rev-vdW-DF2": -2.22, "vdW-DF2": null, "optB88-vdW": -2.28}, "why_null": {"vdW-DF2": "The slab doesn't keep its form in that functional, where atoms of the clean one moved by up to 1.0 Å."}, "agreement": "The 3 functionals agree on the sign. They span 0.12 eV, or 5% of r²SCAN+rVV10's value.", "log10_of_the_desorption_rate_per_s": {"about": "Only an estimate, which takes the binding energy for the barrier. Its prefactor of 1e16 per second is assumed, and could be off by two or three powers of ten. Each 0.1 eV of error in the energy is about another, and r²SCAN+rVV10 mostly binds too strongly, so the true rate is probably higher, and may lie outside the range. A reaction may come first.", "150 °C": {"r²SCAN+rVV10": -12, "range_over_the_functionals": [-12, -10]}, "300 °C": {"r²SCAN+rVV10": -5, "range_over_the_functionals": [-5, -4]}}, "in_r²SCAN+rVV10": {"geometry": {"about": "A bond here is a distance within 0.4 Å of the sum of two covalent radii, or 0.3 Å with H.", "binding": "2 of its N are each bonded to 1 Ti of the surface; 1 of its N is bonded to 1 Si of the surface.", "bonds_to_the_surface": {"adsorbate N (which had bonds to 1 C and 1 N) to surface Ti": {"ang": [2.16], "bond_index_ICOBI": [0.46]}, "adsorbate N (which had bonds to 1 C, 1 H and 1 N) to surface Ti": {"ang": [2.28], "bond_index_ICOBI": [0.32]}, "adsorbate N (which had bonds to 2 N) to surface Si": {"ang": [1.86], "bond_index_ICOBI": [0.62]}}, "height_of_its_lowest_N_over_the_outermost_Si_and_Ti_ang": 1.73, "its_most_changed_bonds_free_and_adsorbed_ang": {"N–N": [[1.359, 1.511], [1.288, 1.404]], "C–N": [[1.358, 1.433], [1.376, 1.392]], "C–C": [[1.409, 1.39], [1.394, 1.375], [1.382, 1.4], [1.38, 1.397]]}, "largest_move_in_the_slab_but_for_H_ang": {"Ti": 0.15}, "shortest_distance_to_its_periodic_images_ang": 7.68}, "parts_of_the_energy_eV": {"straining_the_slab": 0.2, "straining_the_adsorbate": 1.28, "joining_the_two_in_those_shapes": -3.82}, "rVV10's_term_within_the_whole_eV": -0.54, "bader_charges_e": {"net_on_the_adsorbate's_atoms": -1.2, "at_its_closest_bonds_before_and_after": {"adsorbate N (which had bonds to 1 C and 1 N)": [-0.53, -0.87], "adsorbate N (which had bonds to 1 C, 1 H and 1 N)": [-0.84, -0.88], "surface Ti": [1.23, 1.37], "adsorbate N (which had bonds to 2 N)": [-0.05, -0.66]}}, "dipole_of_the_free_adsorbate_debye": 4.06, "work_function_clean_and_covered_eV": [3.84, 3.55], "d_band_centre_of_the_clean_site_from_the_fermi_level_eV": {"Ti": 0.96}, "other_relaxed_structures": [{"binding": "2 of its N are each bonded to 1 Ti of the surface; 1 of its N is bonded to 1 Si of the surface.", "closest_bonds": ["adsorbate N (which had bonds to 1 C and 1 N) to surface Ti, 2.13 Å", "adsorbate N (which had bonds to 1 C, 1 H and 1 N) to surface Ti, 2.30 Å"], "energy_from_the_same_zero_eV": -2.25}, {"binding": "1 of its N is bonded to 1 Si and 1 Ti of the surface; 1 of its N is bonded to 1 Ti of the surface; 1 of its N is bonded to 1 Si of the surface.", "closest_bonds": ["adsorbate N (which had bonds to 1 C and 1 N) to surface Ti, 2.28 Å", "adsorbate N (which had bonds to 1 C, 1 H and 1 N) to surface Ti, 2.28 Å"], "energy_from_the_same_zero_eV": -2.2}], "structure": {"about": "In Å, from the slab's nearest atom, with z along the outward normal.", "cell_ang": [[12.547, 0.0, 0.0], [-1.763, 12.492, 0.0], [0.0, 0.0, 27.0]], "adsorbate": ["C -1.30 4.50 4.02", "C -2.49 3.82 4.24", "C -2.71 2.56 3.67", "C -1.70 2.03 2.90", "N -1.71 0.84 2.11", "N -0.26 0.70 1.70", "N 0.28 2.00 1.75", "C -0.49 2.70 2.67", "C -0.28 3.96 3.23", "H -1.15 5.48 4.46", "H -3.25 4.26 4.86", "H -3.65 2.04 3.80", "H -1.91 0.00 2.65", "H 0.65 4.49 3.06"], "nearest_atoms_of_the_slab": ["Si 0.00 0.00 0.00", "Ti 1.62 2.34 0.09", "Ti -2.69 0.73 0.05", "Si -0.99 3.06 -0.16", "Si 0.80 5.01 0.00", "Si -1.76 -1.93 0.01", "Si 2.51 -0.13 -0.04", "Si -3.55 3.19 -0.05", "Ti 0.94 -2.41 -0.07", "Ti -0.49 1.51 -2.09"]}}, "as_the_other_functionals_relaxed_it": {"rev-vdW-DF2": {"lattice_longer_by_percent": 0.6, "bond_from_its_N_to_Ti_ang": 2.16}, "optB88-vdW": {"lattice_longer_by_percent": 1.0, "bond_from_its_N_to_Ti_ang": 2.16}}, "orbital_levels_from_the_vacuum_eV": {"about": "An empty level within 1.2 eV of the vacuum is left out.", "r²SCAN+rVV10": {"free_adsorbate": {"highest_filled": -6.32, "lowest_empty": -2.14}}}, "runs_below": "They are those on the slab with its adsorbate, and any that ran out of memory. The references' had like inputs, and are left out with their warnings. The first steps were stopped after six on purpose, which the DFT code can call a failure.", "run_times": ["relaxations with a learned potential, and not DFT (110 atoms): 41 s on one shared H100.", "search for poses with the learned potential PET-MAD-S 1.6.0 and D3 (110 atoms): 1,259 s on 16 vCPUs (AMD EPYC).", "r²SCAN+rVV10 first steps from several poses in the DFT code, 3 runs (110 atoms): 386 to 1,151 s each on 8 vCPUs (AMD EPYC).", "r²SCAN+rVV10 relaxation, 3 runs (110 atoms): 342 to 553 s each on 8 vCPUs (AMD EPYC).", "r²SCAN+rVV10 single point, 3 runs (110 atoms): 348 to 456 s each on 16 vCPUs (AMD EPYC, Intel Xeon).", "rev-vdW-DF2 relaxation (110 atoms): 361 s on 8 vCPUs (AMD EPYC).", "rev-vdW-DF2 single point (110 atoms): 191 s on 16 vCPUs (Intel Xeon).", "vdW-DF2 relaxation (110 atoms): 1,252 s on 8 vCPUs (AMD EPYC).", "vdW-DF2 single point (110 atoms): 135 s on 16 vCPUs (Intel Xeon).", "optB88-vdW relaxation (110 atoms): 461 s on 8 vCPUs (Intel Xeon).", "optB88-vdW single point (110 atoms): 147 s on 16 vCPUs (Intel Xeon)."]}